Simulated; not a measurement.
{"formula": "InNbO4", "space_group": "P2/c", "property": "relaxed structure and ground state", "method": {"name": "vdW-DF2", "program": "VASP 6.6.1", "in_general": "The crystal is relaxed with density functional theory in VASP, a plane-wave PAW code, using vdW-DF2, a nonlocal van der Waals functional, with spin. DFT starts from a learned potential's guess (PET-MAD or PET-OMat) where that lies near the starting structure, and from the starting structure too where the guess goes far. A few collinear magnetic orders are tried wherever a moment survives, and the relaxation keeps the starting symmetry unless such an order lowers it. All this is at 0 K, for perfectly ordered crystals, without zero-point energy, spin–orbit coupling or a Hubbard U. VASP gives the energies, forces and stresses, and our own optimiser moves the atoms and the cell, with the stress corrected for the finite cutoff."}, "values": {"volume_Å3_per_atom": 13.04, "density_g_per_cm3": 5.77, "formation_energy_eV_per_atom": -2.512, "band_gap_eV": 2.92, "least_direct_gap_eV": 3.08, "magnetic_order": "none"}, "structure": {"cell": {"a": 4.951, "b": 5.973, "c": 5.293, "beta": 91.01}, "sites": [["In", "2e", 0, 0.1807, 0.25], ["Nb", "2f", 0.5, 0.6763, 0.25], ["O", "4g", 0.242, 0.1219, 0.6001], ["O", "4g", 0.2868, 0.3961, 0.0616]], "relaxed_in": "vdW-DF2", "starting_structure": "a measured one from the Crystallography Open Database", "before_relaxation": {"space_group": "P2/c", "cell": {"a": 4.835, "b": 5.771, "c": 5.144, "beta": 91.13}, "sites": [["In", "2e", 0, 0.1825, 0.25], ["Nb", "2f", 0.5, 0.6779, 0.25], ["O", "4g", 0.24, 0.118, 0.599], ["O", "4g", 0.283, 0.398, 0.062]]}}, "measured": ["Measured at an unlisted temperature: a = 4.835 Å, b = 5.771 Å, c = 5.144 Å and β = 91.13° (Brixner and Chen, Materials Research Bulletin 15, 607, 1980; COD 1524100). The relaxed volume is 9.1% larger. In the measured cell, the relaxed fractional coordinates put every atom within 0.03 Å of its measured place."], "notes_on_the_results": {"notes": ["Relaxed InNbO₄: space group P2/c, 12 atoms in the primitive cell, 13.04 Å³ per atom, 5.77 g/cm³", "Neighbours: In has 6 O (2 at 2.17, 2 at 2.22 and 2 at 2.32 Å) [InO₆ octahedron, angles 77 to 107°]. Nb has 6 O (2 at 1.92, 2 at 2.02 and 2 at 2.21 Å) [NbO₆ octahedron, uneven bonds, angles 74 to 102°]. O1 has 1 Nb at 1.92 Å and 2 In at 2.22 and 2.32 Å. O2 has 2 Nb at 2.02 and 2.21 Å and 1 In at 2.17 Å. The shortest Nb–Nb distance is 3.38 Å, In–In 3.42 Å and In–Nb 3.69 Å.", "Formation energy: −2.512 eV per atom, from tetragonal In (space group I4/mmm), bcc Nb (space group Im-3m) and O₂ molecules.", "Magnetism: no moments survive from a start with parallel spins.", "Band gap (vdW-DF2): 2.92 eV, indirect, from a point near k = (0.33, 0, −0.27) to a point near k = (0.13, 0, 0.49). The least direct gap is 3.08 eV, at the zone-boundary point k = (0, 0.5, 0). Here k is in the reciprocal axes of the conventional cell."]}, "run_times": {"this_calculation": ["VASP, vdW-DF2 single point, 2 runs (12 atoms): 55 s (36 k-points, spin-polarised, light settings) and 2.5 min (150 k-points) on 16 vCPUs (AMD EPYC).", "The learned potential PET-OMat, finite-difference Hessian to precondition DFT's relaxation (12 atoms): 13 s on 4 vCPUs (AMD EPYC).", "VASP, vdW-DF2 relaxation (12 atoms, 36 k-points, 4 steps): 2.6 min on 16 vCPUs (Intel Xeon).", "VASP, vdW-DF2 single point with band energies (12 atoms, 60 k-points, bands at 202 k-points): 6.5 min on 16 vCPUs (AMD EPYC).", "Together these used 3.4 vCPU-hours."]}}